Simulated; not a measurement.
{"step": "AlH(CH2CHCH2)* → AlH* + CH2CHCH2*", "face": "NiAl(110)", "about": "Part of a network of reactions for the thermal atomic layer deposition of NiAl on itself. The slab was cut from the crystal at rev-vdW-DF2's lattice (a = 2.881 Å), and is 6.2 Å thick, with its lowest 50% of atoms held and Al and Ni outermost. In rev-vdW-DF2 it had the lowest surface energy of 8 endings of 5 low-index faces that aren't polar, each in its smallest cell, at chemical potentials midway between those of the film's equilibria with its two neighbouring solids. In rev-vdW-DF2's tests of this slab with Cl, CO and an adatom, a finer k-mesh than the energies' moved an energy of adsorption by up to 0.02 eV (1.2%), a wider cell (where the site was the same) by 0.01 eV (1.1%), and more held layers by 0.04 eV (2.9%), where the percentages are of those energies' mean size.", "method": "Plane-wave PAW DFT in our DFT code. rev-vdW-DF2 made the structures and vibrations, from starts that learned potentials proposed, and r²SCAN+rVV10, optB88-vdW and RPBE are single points on those structures. optB88-vdW is close kin to rev-vdW-DF2, so their agreement shows little, and RPBE has no dispersion, so it binds large fragments too weakly. A star marks what is adsorbed. Each fragment is alone in its cell on a clean face, where a film that grows is crowded and rough. Energies are electronic, with no zero-point energy unless they say so. The slab is Al32Ni32, with its lowest 32 atoms held, in a cell of 0.94 nm² by 22.5 Å, with a dipole correction. Its k-mesh is 2×2 shifted for structures and 3×3 for energies, which are extrapolated from a Gaussian smearing of 0.2 eV. Each energy had a search for lower electronic states. rev-vdW-DF2's also tested for a magnet, and the other methods have spin only where it found one. Wavenumbers are with the slab held still, so by the reduced mass the stretch of a bond to one of its atoms is too low, by up to about half where that atom is much the lighter. Reactants and products are each at their lowest found, and apart, from runs that aren't among those timed here. Atoms count as bonded within 1.22 times the sum of their covalent radii plus 0.1 Å, and hollows of different stacking aren't told apart.", "search": "The learned potential PET-MAD began 32 scans, and refined the lowest, which it also tried at 24 other places. Another learned potential climbed from 32 copies of the lowest tops. DFT tried 3 of the lowest paths, and a lower one may exist. Moves between sites and conformers are taken to be faster than the step. One calculator jumped between all these structures, which is the likely cause of any warning on its trajectory's energy.", "known_errors": ["Against 15 barriers of small molecules on Ru, Rh, Ir and NiAl, derived from measurements (three are those of functionals that match molecular beams, one of them RPBE), the mean absolute error was 0.41 eV (46% of the mean size) in rev-vdW-DF2, 0.50 (55%) in r²SCAN+rVV10, 0.35 (39%) in optB88-vdW and 0.16 (18%) in RPBE. On average rev-vdW-DF2 put the 7 from the gas 0.56 eV (77%) too low, the 5 splittings on the surface 0.29 eV (31%) too low and the 3 recombinations 0.28 eV (22%) too high. In rev-vdW-DF2, 29 differences between them of over 0.2 eV (0.87 on average) were 58% off, and 86% had the right sign. So rev-vdW-DF2 missed our pass mark (0.2 eV and 25%, with differences under 50% off and 85% right in sign). RPBE met it. Trends between faces are barely tested. No measured case had a halogen, a precursor or a large ligand, or was on Mo or a silicide.", "In all 26 whole reactions that were checked against tabulated enthalpies (of metal halides, carbonyls and RuO₄), all four methods put the way from the gaseous precursor to the film too far uphill, by a mean 1.6 to 1.9 eV a molecule (47% to 57% of the mean size). Their spread doesn't show this error, and how it's shared among the steps is unknown.", "A random 162 steps were searched again on PET-MAD alone, about three times as hard and from another seed. In rev-vdW-DF2 its top was over 0.1 eV lower (about 14% of a typical barrier) in 24, and that much higher in 11. Only 10 of the lower ones were converged saddles that lead to the products, and those were at most 0.5 eV lower.", "As a test of the program alone, VASP made r²SCAN+rVV10 single points on the same structures for 1099 steps of smaller fragments without spin. Its barriers differed from our DFT code's by a mean 0.004 eV (0.6% of their mean size), and by at most 0.03."], "outcome": "The top is a saddle that was converged on DFT's forces, with a negative curvature along its mode. DFT relaxations from its two sides gave the structures before and after it. Those could stop at 0.05 eV/Å, so either may be a shelf and no true minimum.", "top_above_the_reactants_eV": {"rev-vdW-DF2": 0.66, "r²SCAN+rVV10": 0.66, "optB88-vdW": 0.72, "RPBE": 1.1, "range": "0.44 eV, 56% of their mean size (0.06 eV without RPBE)"}, "reaction_energy_eV": {"rev-vdW-DF2": 0.33, "r²SCAN+rVV10": 0.36, "optB88-vdW": 0.36, "RPBE": 0.63, "range": "0.30 eV, 71% of their mean size (0.03 eV without RPBE)", "signs": "agree"}, "rates": {"about": "By transition-state theory, at kT/h over the highest in free energy of the top and the two sides, with no tunnelling, diffusion or count of equivalent paths. Where two fragments meet, a constant is per site, and is to be multiplied by both coverages. The adsorbate's atoms vibrate harmonically on a rigid slab, with imaginary modes and those under 50 cm⁻¹ raised to that, which understates the entropy of what is loosely bound.", "°C": [200, 300, 400], "forward": {"rev-vdW-DF2_zero_point_change_to_the_top_eV": -0.05, "rev-vdW-DF2_prefactor_over_the_top_at_300_°C_per_s": "3.4e+11", "log10_rate_constant_per_s": {"rev-vdW-DF2": [5.0, 6.1, 7.0], "r²SCAN+rVV10": [5.0, 6.2, 7.0], "optB88-vdW": [4.4, 5.6, 6.5], "RPBE": [0.3, 2.3, 3.7], "range": [4.7, 3.9, 3.3], "range_without_RPBE": [0.6, 0.6, 0.5]}}, "backward": {"rev-vdW-DF2_zero_point_change_to_the_top_eV": -0.02, "rev-vdW-DF2_prefactor_over_the_top_at_300_°C_per_s": "2.2e+12", "log10_rate_constant_per_s": {"rev-vdW-DF2": [9.0, 9.6, 10.0], "r²SCAN+rVV10": [9.3, 9.9, 10.2], "optB88-vdW": [8.7, 9.4, 9.8], "RPBE": [7.6, 8.4, 9.0], "range": [1.7, 1.5, 1.2], "range_without_RPBE": [0.6, 0.5, 0.4]}}}, "in_rev-vdW-DF2": {"apart": {"AlH(CH2CHCH2)*": "Al to 2 Al and 2 Ni; H to 1 Ni", "AlH*": "Al to 2 Al and 2 Ni", "CH2CHCH2*": "C to 1 Ni (×2); C to 1 Al"}, "along_the_path": {"before": {"eV_against_the_top_on_the_structures_mesh": -0.33, "parting_Al1–C7_Å": 2.09, "bonded": "Al to 2 Al and 2 Ni; C to 1 Ni"}, "top": {"eV_against_the_top_on_the_structures_mesh": 0.0, "parting_Al1–C7_Å": 3.16, "bonded": "Al to 2 Al and 2 Ni; C to 1 Ni (×2); C to 1 Al"}, "after": {"eV_against_the_top_on_the_structures_mesh": -0.05, "parting_Al1–C7_Å": 3.44, "bonded": "Al to 2 Al and 2 Ni; C to 1 Ni (×2); C to 1 Al and 1 Ni"}}, "at_the_top": {"bonds_to_the_slab_Å": {"Al1–Ni(s)": [2.36, 2.36], "Al1–Al(s)": [2.75, 2.75], "C2–Ni(s)": [2.11], "C5–Ni(s)": [2.12], "C7–Al(s)": [2.12]}, "own_bonds_Å": {"C2–C5": 1.4, "C5–C7": 1.49, "Al1–H10": 1.59}, "bader_charge_e": 0.03, "bader_charges_e": {"Al1": 1.5, "C2": -0.17, "C5": -0.11, "C7": -0.57}, "work_function_eV": {"clean": 4.89, "with_it": 4.4}, "d_band_centre_of_the_bonded_atoms_when_clean_eV": -1.53, "largest_move_of_a_slab_atom_Å": 0.36, "wavenumbers_cm-1": "61i 74 141 144 152 261 307 327 393 406 432 471 534 746 840 884 922 990 1027 1123 1197 1343 1368 1455 1848 2848 2898 2966 2980 3083", "structure_Å": "Al1 0.00 0.00 1.76; C2 4.35 -0.42 2.08; H3 5.36 -0.22 2.45; H4 3.64 0.38 2.29; C5 3.87 -1.74 2.01; H6 4.54 -2.55 2.34; C7 2.41 -2.04 1.93; H8 1.85 -1.60 2.78; H9 2.23 -3.13 1.99; H10 0.03 -0.04 3.35; Al(s) -1.67 1.21 -0.06; Al(s) 1.75 -1.28 0.06; Ni(s) 0.87 1.12 -0.13; Ni(s) -0.77 -1.16 -0.15; Ni(s) 4.43 -1.07 0.08"}}, "run_times": ["a search for a fragment's poses with the learned potential PET-MAD (74 atoms): 493 s on 16 vCPUs (AMD EPYC).", "a search for a step's saddles with the learned potential PET-MAD (74 atoms): 1,052 s on 16 vCPUs (AMD EPYC).", "rev-vdW-DF2 search for a saddle and its ends in our DFT code, with the learned potential PET-MAD choosing the steps, 2 runs (74 atoms): 248 to 842 s each on 16 vCPUs (AMD EPYC).", "rev-vdW-DF2 relaxation of a slab in our DFT code (64 atoms): 23 s on 16 vCPUs (AMD EPYC).", "rev-vdW-DF2 single point on a slab in our DFT code, with a search for lower electronic states, 3 runs (64 to 74 atoms): 11 to 148 s each on 16 vCPUs (AMD EPYC).", "r²SCAN+rVV10 single point on a slab in our DFT code, with a search for lower electronic states, 2 runs (64 to 74 atoms): 71 to 103 s each on 16 vCPUs (AMD EPYC).", "optB88-vdW single point on a slab in our DFT code, with a search for lower electronic states, 2 runs (64 to 74 atoms): 18 to 43 s each on 16 vCPUs (AMD EPYC).", "RPBE single point on a slab in our DFT code, with a search for lower electronic states, 2 runs (64 to 74 atoms): 17 to 22 s each on 16 vCPUs (AMD EPYC).", "searches for saddles and their ends with a learned potential, and not DFT (74 atoms): 21 s on one shared H100.", "rev-vdW-DF2 force constants of an adsorbate by finite differences in our DFT code, 2 runs (74 atoms): 346 to 770 s each on 16 vCPUs (AMD EPYC, Intel Xeon)."]}